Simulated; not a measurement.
{"formula": "Ca4PdO6", "space_group": "R-3c", "property": "surface energy and band edges", "of": {"face": "(1 1 -2 0)", "termination": "Ca2O2, with Ca at 0.42 Å beneath it as cut"}, "method": {"name": "r²SCAN on a slab, with HSE06 for the band edges that are marked so", "program": "dft", "known_error": "In our tests on ten faces, ionisation energies were on average 0.4 eV off in HSE06 and 0.8 in r²SCAN, and up to 1.1 and 1.7 too low (MgO), and seven faces' affinities 0.3 and 0.4 eV off on average, and up to 0.9 and 1.2; the surface energy is untested."}, "notes": ["The band edges are the crystal's own, and leave out the face's states in the gap.", "The cut breaks 26.7 Ca–O (2.42 to 2.69 Å) bonds per nm², for the two new faces together.", "The slab is bare and stoichiometric. A learned potential (PET-OMat) chose its cut and starting positions, from which r²SCAN relaxed it, with its middle held. A reconstruction may have been missed.", "The remaining notes are on the crystal's structure and ground state.", "In our tests on compounds of Rh, Ir, Pd, Pt or Au with oxygen or a halogen, the gap in r²SCAN was typically 30 to 50% narrower than HSE06's, which may itself be too wide."], "structure": {"cell": {"a": 9.28, "c": 11.182}, "sites": [["Ca", "6a", 0, 0, 0.25], ["Ca", "18e", 0.3662, 0, 0.25], ["Pd", "6b", 0, 0, 0], ["O", "36f", 0.0331, 0.1917, 0.3957]], "relaxed_in": "r²SCAN", "starting_structure": "a calculated one from the Materials Project", "slab": {"atoms": 110, "thickness_A": 23.2, "surface_cell": {"a": 6.53, "b": 9.18, "gamma": 90.9}}}, "values": {"surface_energy_J_per_m2": 1.0, "ionisation_energy_eV": 4.4, "electron_affinity_eV": 2.15, "ionisation_energy_hse06_eV": 5.25, "electron_affinity_hse06_eV": 1.66, "gap_at_face_eV": 2.13, "empty_surface_states_below_conduction_bottom_eV": 0.12, "tensile_surface_stress_averaged_over_directions_N_per_m": 0.5, "outer_atoms_move_out_from_slab_middle_A": {"O": -0.03, "Ca": -0.25}}, "ground_state": {"method": "r²SCAN", "program": "dft", "energy_above_hull_meV_per_atom": 0, "magnetic_order": "none"}, "run_times": {"this_property": ["The learned potential PET-OMat, first guess at the structure, which DFT may not use (22 atoms): 6 s on 4 vCPUs (AMD EPYC).", "The learned potential PET-OMat, screening and relaxations of candidate slabs, 3 runs (at most 128 atoms): from 1.8 min (1 face) to 7.0 min (12 faces) on 16 vCPUs (AMD EPYC), summing to 12 min.", "r²SCAN relaxation in a fixed cell, 8 runs (cell with vacuum): from 26 s (66 atoms, 6 k-points, 5 steps) to 71 s (110 atoms, 6 k-points, 6 steps) on 16 vCPUs (AMD EPYC), summing to 5.9 min.", "r²SCAN single point, 16 runs: from 15 s (66 atoms, 4 k-points, cell with vacuum) to 5.3 min (110 atoms, 54 k-points, cell with vacuum) on 16 vCPUs (AMD EPYC), summing to 18 min.", "r²SCAN single point, 4 runs: from 12 s (22 atoms, 4×4×4 k-mesh) to 30 s (44 atoms, 4 k-points, cell with vacuum) on 4 vCPUs (AMD EPYC), summing to 81 s.", "r²SCAN single point with band energies, 4 runs (cell with vacuum): from 95 s to 3.0 min (both of those: 110 atoms, 12 k-points, bands at 17 k-points) on 16 vCPUs (AMD EPYC), summing to 9.0 min.", "r²SCAN single point with band energies (22 atoms, 32 k-points, bands at 1 k-point): 10 s on 4 vCPUs (AMD EPYC).", "HSE06 single point with band energies (22 atoms, 32 k-points, bands at 3 k-points): 28 s on 16 vCPUs (AMD EPYC).", "HSE06 single point, 4 runs (4 k-points, cell with vacuum): from 40 s (44 atoms) to 1.9 min (66 atoms) on 16 vCPUs (AMD EPYC), summing to 5.0 min.", "Together these used 13 vCPU-hours.", "These runs were for 5 cuts of its faces together."]}}